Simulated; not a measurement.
{"formula": "Sr2P6O17", "space_group": "P2_1", "property": "point defect", "of": {"defect": "F on O's site", "site": ["O", "2a", 0.2269, 0.979, 0.0359]}, "method": {"name": "r²SCAN supercell at one k-point, searched from several starting structures in PBEsol, corrected for its size, and set against HSE06's band edges", "program": "VASP 6.6.1, with our DFT code for the band edges and the permittivity, and pydefect 0.10.1 for the correction"}, "notes": ["Charges from +1 to −1 were calculated, in a supercell of 100 atoms whose images lie 8.7 Å apart. There, at one mean-value k-point, away from Γ, VASP relaxed 13 defect structures with PBEsol, and then, with r²SCAN, the best at each charge that the defect held. A relaxation stops, often at its first step in the second functional, once it is predicted to gain under 4 meV more in the first or 8 meV in the second, and that gain is counted. One that runs out of steps may have up to 50 meV left. The size correction (after Kumagai and Oba) uses a static permittivity of 5.6 to 7.1 by axis. Of three sites it is on the one that is lowest at a charge of +1, by 0.02 and 1.52 eV in PBEsol. Its other charges were started only there, and on another site its levels may differ. Of the 17 sites that O has, only three were calculated.", "The remaining notes are on the crystal's structure and ground state.", "The gap in r²SCAN is typically 20 to 30% too narrow, by our tests."], "caution": "Some of these results are doubtful; see the notes after them.", "values": {"host_band_gap_eV": 7.49, "stable_charges": [1, -1], "transition_levels": [{"charges": "+1/-1", "above_valence_band_eV": 4.23, "below_conduction_band_eV": 3.25}], "formation_energy_with_fermi_level_at_valence_band_top_eV": {"+1": -2.73, "0": 2.09, "-1": 5.73}, "formation_energy_with_fermi_level_in_mid_gap_eV": 1.01, "growth_for_these_energies": {"favours_the_defect": "most", "chemical_potentials_from_elements_at_0_K_eV": {"F": -3.41, "O": -3.02}, "in_equilibrium_with": ["elemental P", "solid POF₃ from Alexandria", "solid SrP₂O₄F₄ from our own calculations"]}}, "structure": {"cell": {"a": 7.189, "b": 13.318, "c": 7.204, "beta": 105.33}, "sites": [["Sr", "2a", 0.19, 0, 0.3784], ["Sr", "2a", 0.2155, 0.7143, 0.6716], ["P", "2a", 0.0134, 0.7799, 0.1016], ["P", "2a", 0.2425, 0.4595, 0.0228], ["P", "2a", 0.2592, 0.4911, 0.4466], ["P", "2a", 0.318, 0.2695, 0.4985], ["P", "2a", 0.3243, 0.9666, 0.8817], ["P", "2a", 0.34, 0.1811, 0.8839], ["O", "2a", 0.079, 0.8212, 0.3], ["O", "2a", 0.0946, 0.552, 0.4727], ["O", "2a", 0.1238, 0.1846, 0.8908], ["O", "2a", 0.1443, 0.5239, 0.8617], ["O", "2a", 0.1464, 0.7505, 0.9882], ["O", "2a", 0.1521, 0.3537, 0.031], ["O", "2a", 0.1693, 0.1924, 0.4134], ["O", "2a", 0.2064, 0.3754, 0.4618], ["O", "2a", 0.2269, 0.979, 0.0359], ["O", "2a", 0.2553, 0.5065, 0.2223], ["O", "2a", 0.2469, 0.9033, 0.7091], ["O", "2a", 0.3517, 0.076, 0.7856], ["O", "2a", 0.3634, 0.2614, 0.7338], ["O", "2a", 0.4564, 0.5155, 0.5623], ["O", "2a", 0.455, 0.435, 0.0198], ["O", "2a", 0.479, 0.1921, 0.0709], ["O", "2a", 0.4942, 0.7748, 0.5459]], "relaxed_in": "r²SCAN", "starting_structure": "a measured one from the Crystallography Open Database"}, "ground_state": {"method": "r²SCAN", "program": "our DFT code", "energy_above_hull_meV_per_atom": 0, "magnetic_order": "none"}, "notes_on_the_results": {"notes": ["Aligned by the mean electrostatic potential, HSE06's valence-band top lies 0.85 eV below r²SCAN's, and its conduction-band bottom 0.37 eV above r²SCAN's, whose gap is 6.26 eV with the supercell's settings. Unless it is said below, a deep level stays put while those edges move, so its depth changes by that edge's shift.", "The level (+1/−1) takes more than one electron at once (negative U), and there the charge 0 lies 0.60 eV higher.", "At a charge of +1, it has 1 P at 1.54 Å, where O had 1 P at 1.47 Å. At a charge of −1, it has 1 P at 1.69 Å and 1 Sr at 2.56 Å, where O had 1 P at 1.47 Å and 1 Sr at 2.57 Å, and lies 1.2 Å off the site.", "F₂ and O₂ are taken as no richer than at 1000 K and 1 bar, and all else is at 0 K. With the Fermi level less than 2.73 eV above the valence-band top, or less than 1.75 eV below the conduction-band bottom, its energy is below zero, so it would form until it had pushed the Fermi level back.", "Only the nearest neighbours are listed, so longer bonds may be left out. HSE06 often makes so wide a gap too narrow, by a few tenths of an eV or, in the widest, by over 2 eV, so levels may lie further from one edge or both than is given, and one just inside the true gap may be missed. The edges' error also passes into the formation energies of charged states, and of those with a shallow or localised carrier."], "on_the_method": {"known_error": "Twenty donors' levels were 0.15 eV from measured ones on average, but the seven deeper than 0.1 eV were 0.4 off and the worst 1.4; formation energies were 0.5 eV off for Schottky and Frenkel pairs, nearly all in halides, and a like calculation of neutral oxygen vacancies was 0.8 eV off."}}, "run_times": {"this_property": ["Our DFT code, r²SCAN single point (50 atoms, 20 k-points): 15 s on 16 vCPUs (AMD EPYC).", "Our DFT code, HSE06 single point with band energies (50 atoms, 12 k-points, bands at 1 k-point): 4.1 min on 32 vCPUs (AMD EPYC).", "Our DFT code, r²SCAN single point with band energies (50 atoms, 32 k-points, bands at 4 k-points): 25 s on 16 vCPUs (AMD EPYC).", "Our DFT code, r²SCAN DFPT Γ-point phonons, permittivity and Born charges with their ground state (50 atoms, 20 k-points, further k-points of its own for the field's response): 7.2 min on 16 vCPUs (AMD EPYC).", "pydefect, finite-size charge corrections, 12 runs: 2 to 3 s each on 4 vCPUs (AMD EPYC), summing to 30 s.", "Its runs, timed or not, include those on the perfect crystal, and any on an element, but not those behind its hull of competing phases."]}}